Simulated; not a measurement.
{"formula": "BaDyCo4O7", "space_group": "Cmc2_1", "property": "magnetic ground state among collinear orders", "method": {"name": "r²SCAN+U (U = 2.3 eV on Co)", "program": "our DFT code", "known_error": "On oxides and halides with a U in our tests, it told rightly whether a magnet has a net moment or is an antiferromagnet in 158 of 184, missed measured ordered moments by 0.3 μB on average, and gave an order to 10 of 11 that really have none. Its competing phases and elements may have used any of our builds. Put on one zero, their energies agreed within 0.13 meV per atom in nine of ten, but about one magnetic run in fifty ended in another state."}, "notes": ["The moments are spins alone, and a site's is that within a sphere whose radius is about 0.4 of its atom's shortest bond.", "A label such as Co2 counts that element's sites, in the structure's order.", "Dy is calculated as trivalent, with its 4f electrons held in the core, so their moment and levels are left out. Its PAW file is pslibrary's, regenerated with an added f projector that was set by agreement with VASP.", "In our tests on oxides, the gap in r²SCAN with a U missed measured ones by 0.5 eV on average, and was about as often too wide as too narrow.", "With a U, an order of the d orbitals can distort a crystal far more than it really does."], "caution": "Some of these results are doubtful; see the notes after them.", "values": {"magnetic_order_without_4f_moments": "antiferromagnetic", "kind_of_order_is_decided_in_this_method": true, "net_moment_without_4f_moments_μB_per_formula_unit": 0.0, "site_moments_without_4f_moments_μB": {"Co2": [2.77, -2.77], "Co3": [2.42, -2.42], "Co1": [2.38, -2.38], "O4": [0.13, -0.13], "O2": [0.14, -0.14], "O1": [0.11, -0.11]}, "list_of_orders": [{"order": "the ground state's order (spins opposed in all of the Co1–Co2 pairs at 2.92 Å, none of the Co3–Co3 pairs at 3.13 Å and none of the Co1–Co2 pairs at 5.51 Å)", "energy_meV_per_magnetic_atom": -55}, {"order": "spins opposed in all of the Co1–Co2 pairs at 2.92 Å, all of the Co3–Co3 pairs at 3.13 Å and none of the Co1–Co2 pairs at 5.51 Å", "energy_meV_per_magnetic_atom": -54}, {"order": "spins opposed in all of the Co1–Co2 pairs at 2.92 Å, all of the Co3–Co3 pairs at 3.13 Å and all of the Co1–Co2 pairs at 5.51 Å", "energy_meV_per_magnetic_atom": -53}, {"order": "parallel spins", "energy_meV_per_magnetic_atom": 0}]}, "structure": {"cell": {"a": 6.335, "b": 10.941, "c": 10.29}, "sites": [["Ba", "4a", 0, 0.1832, 0], ["Dy", "4a", 0, 0.1533, 0.3688], ["Co", "4a", 0, 0.3411, 0.6764], ["Co", "4a", 0, 0.4984, 0.4388], ["Co", "8b", 0.2458, 0.098, 0.6917], ["O", "4a", 0, 0.0327, 0.7812], ["O", "4a", 0, 0.3352, 0.4851], ["O", "4a", 0, 0.4923, 0.2556], ["O", "8b", 0.2299, 0.4118, 0.0014], ["O", "8b", 0.235, 0.2286, 0.2298]], "relaxed_in": "r²SCAN+U (U = 2.3 eV on Co)", "starting_structure": "a calculated one from the Materials Project"}, "ground_state": {"method": "r²SCAN+U", "program": "our DFT code", "energy_above_hull_meV_per_atom": 11}, "notes_on_the_results": {"notes": ["By their coarse meshes of k-points, the list's energies can be several meV off.", "The crystal's relaxation began in space group P6_3mc with 26 atoms in the primitive cell, and didn't keep that symmetry.", "Spins are opposed in all of the Co1–Co2 pairs at 2.99 Å and in all of the Co1–Co3 pairs at 3.09 Å.", "This is the lowest state found from 59 collinear starts. The list's distances and energies, per Co, are from rougher runs with fewer k-points, on the structure relaxed from parallel spins. With the two compared states relaxed and with the full k-points, this state lies 62 meV per Co below parallel spins. The list leaves out further states, from −49 up.", "The electrons with a U may settle in several states, and this is the lowest that a search found in this cell. The orbitals with a U have less symmetry than the starting structure, and the atoms were free to follow. A run that starts from free atoms' orbitals, with high parallel spins, ends instead in a metal. That lies 6 meV per atom above the lowest state that a search of the orbitals finds, with both on a starting guess that a learned potential had relaxed and DFT hadn't."]}}